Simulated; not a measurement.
{"formula": "Ag2CdSnSe3S", "space_group": "Cm", "property": "point defect", "of": {"defect": "F on Se's site", "site": ["Se", "4b", 0.1202, 0.2434, 0.7351]}, "method": {"name": "HSE06 supercell at one k-point, with the atoms held where r²SCAN+rVV10 left them after a search in PBEsol, and corrected for its size", "program": "VASP 6.6.1, with our DFT code for the band gap and the permittivities, and pydefect 0.10.1 for the correction", "known_error": "Twenty donors' levels were 0.13 eV from measured ones on average, but the eight deeper than 0.1 eV were 0.3 off and the worst 1.2."}, "notes": ["A shallow level's depth isn't the hybrid's own, since the model takes its mass and permittivity from the study in r²SCAN.", "The remaining notes are on the crystal's structure and ground state.", "r²SCAN+rVV10 puts Cu's and Ag's filled d levels too high, so such a compound's gap is typically 0.6 to 1.1 eV too narrow, and can close."], "caution": "Some of these results are doubtful; see the notes after them.", "structure": {"cell": {"a": 8.29, "b": 8.4, "c": 7.368, "beta": 123.9}, "sites": [["Ag", "4b", 0, 0.2329, 0], ["Cd", "2a", 0.4971, 0, 0.4806], ["Sn", "2a", 1.0028, 0, 0.4867], ["Se", "2a", 0.6324, 0, 0.2278], ["Se", "4b", 0.1202, 0.2434, 0.7351], ["S", "2a", 0.1245, 0, 0.253]], "relaxed_in": "r²SCAN+rVV10", "starting_structure": "a calculated one from the Open Quantum Materials Database"}, "values": {"host_band_gap_eV": 0.82, "stable_charges": [1, 0], "transition_levels": [{"charges": "+1/0", "above_valence_band_eV": 0.81, "below_conduction_band_eV": 0.01, "kind": "shallow donor"}]}, "ground_state": {"method": "r²SCAN+rVV10", "program": "our DFT code", "energy_above_hull_meV_per_atom": 18, "magnetic_order": "none"}, "notes_on_the_results": {"notes": ["Charges from +1 to −1 were calculated, in a supercell of 48 atoms whose images lie 11.2 Å apart. There, at one mean-value k-point, away from Γ, VASP relaxed twelve defect structures with PBEsol, and then, with r²SCAN+rVV10, the best at each charge that the defect held. A relaxation stops, often at its first step in the second functional, once it is predicted to gain under 4 meV more in the first or 8 meV in the second, and that gain is counted. One that runs out of steps may have up to 50 meV left. The size correction (after Kumagai and Oba) uses a static permittivity of 9.9 to 11.5 by axis, from our DFT code's perturbation theory with r²SCAN. That functional gives this crystal a direct gap of only 0.28 eV, so the permittivity is a rough one, from a coarse k-mesh that avoids the points of high symmetry. Of two sites it is on the one that is lowest at a charge of +1, by 0.07 eV in PBEsol. Its other charges were started only there, and on another site its levels may differ.", "VASP then ran HSE06 on three of the defect's structures and on the perfect cell, with the atoms held. Those are the states that were stable in r²SCAN or might become so, and the hybrid hasn't tested any other charge. The valence-band top is the perfect cell's highest level, moved by r²SCAN's step from its k-point to the true top, and the gap of 0.8 eV is HSE06's by our DFT code. These values leave out spin–orbit coupling, which narrows the ground state's gap by 0.03 eV.", "As the Fermi level rises through the gap, the defect's charge goes from +1 to 0. (+1/0) is shallow: no deeper state of its electron was found, and a hydrogen-like model with a calculated band mass of 0.097 free-electron masses binds it by roughly 0.011 eV. No negative state was found to be stable in the gap (though the crossing (+1/−1) lies only 0.15 eV inside the conduction band).", "Counting from the valence-band top, the study from r²SCAN+rVV10's energies, in the same gap, has (+1/−1) at 0.76 eV.", "At a charge of +1, it has 1 Sn at 2.01 Å and 1 Cd at 2.44 Å, where Se had 1 Sn at 2.55 Å, 2 Ag at 2.63 Å and 1 Cd at 2.66 Å (of which 2 Ag are now 3.95 to 4.03 Å away), and lies 1.0 Å off the site, and 2 Ag atoms have moved 0.6 to 0.7 Å away from the defect's site.", "With so narrow a gap in r²SCAN the bands are far from parabolic, so the band mass is rough, and so is a shallow level's depth. Only the nearest neighbours are listed, so longer bonds may be left out."]}, "run_times": {"this_property": ["Our DFT code, r²SCAN single point, 2 runs (8 atoms): 12 s (45 k-points) and 30 s (180 k-points) on 4 vCPUs (AMD EPYC).", "Our DFT code, r²SCAN single point with band energies (8 atoms, 120 k-points, bands at 172 k-points): 19 s on 16 vCPUs (AMD EPYC).", "Our DFT code, r²SCAN single point with band energies, 2 runs (8 atoms): 17 s (100 k-points, bands at 4 k-points) and 21 s (120 k-points, bands at 5 k-points) on 4 vCPUs (AMD EPYC).", "Our DFT code, HSE06 single point with band energies, 2 runs (8 atoms, 75 k-points): 1.8 min (bands at 1 k-point) and 2.6 min (bands at 5 k-points) on 16 vCPUs.", "Our DFT code, HSE06 single point (8 atoms, 75 k-points): 2.3 min on 16 vCPUs (Intel Xeon).", "Our DFT code, r²SCAN DFPT permittivity and Born charges with their ground state (8 atoms, 45 k-points): 2.2 min on 16 vCPUs (AMD EPYC).", "Our DFT code, r²SCAN DFPT Γ-point phonons with their ground state (8 atoms, 45 k-points): 7.6 min on 16 vCPUs (AMD EPYC).", "pydefect, finite-size charge corrections, 16 runs: 2 to 3 s each on 4 vCPUs, summing to 36 s.", "Its runs, timed or not, include those on the perfect crystal, and the semilocal search for the defect's structures."]}}